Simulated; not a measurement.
{"formula": "ZnGa15", "space_group": "P-6m2", "property": "orbital make-up of the electronic states", "method": {"name": "r²SCAN, with Löwdin's projections of the states", "program": "our DFT code", "known_error": "In our tests on 61 crystals, our DFT code and VASP agreed within 0.05 eV on a centre and 1 point on a share nine times in ten, but another choice of orbitals often changes a share by 10 to 60% of itself, and typically moves a centre by 0.1 eV, or by 0.3 for an early metal's d and 0.7 for a metal's p."}, "notes": ["Our DFT code projects the states on free atoms' orbitals, made orthogonal by Löwdin's method, and our own script averages over energy, so counts and shares are approximate.", "A shell's centre is the mean energy of the middle 80% of its filled states, over all its element's atoms, and its marks are the means around their 10% and 90% points. Its count includes its share of the bonds, so a formally empty shell has one too.", "In our tests against measurement (in arXiv:1505.05245 and arXiv:2007.11150), r²SCAN put the d states of Zn and Cd 1.6 to 3.2 eV too high.", "Energies are from the Fermi level, and states are counted down to −17 eV. A shell may have gaps between its marks, so its centre is a mean and needn't be a level. Weight in a distant band can pull a mark far out, and the centre too.", "Densities of states are of both spins, and are converged to about 5%, except beside narrow peaks and in dips. Those at the Fermi level are averaged over about 0.1 eV, so beside a steep edge they take in its tail.", "The rest of the states lies in shells that aren't named, such as most elements' outer s, or in no orbital, as between the atoms. Most metals' empty p shells aren't projected on, so their neighbours' counts and shares take in part of that weight."], "values": {"filled_shells": {"Zn 3d": {"electrons_per_atom": 9.9, "centre_eV": -7.82, "lower_mark_eV": -8.0, "upper_mark_eV": -7.3}, "Ga 4s": {"electrons_per_atom": 1.2, "centre_eV": -5.4, "lower_mark_eV": -9.9, "upper_mark_eV": -1.2}, "Ga 4p": {"electrons_per_atom": 1.8, "centre_eV": -4.22, "lower_mark_eV": -9.2, "upper_mark_eV": -0.7}}, "states_at_the_fermi_level_per_eV_per_atom": 0.38, "mean_states_per_eV_per_atom_in_ranges_from_the_fermi_level": {"−1.5 to 0 eV": 0.36, "−0.3 to 0 eV": 0.37, "0 to 0.3 eV": 0.38, "0 to 1.5 eV": 0.39}, "shares_at_the_fermi_level_percent": {"Ga 4p": 68, "Ga 4s": 27, "the rest": 5}, "states_at_the_fermi_level_per_eV_per_atom_of_its_element": {"Zn 3d": 0.013, "Ga 4s": 0.11, "Ga 4p": 0.27}}, "structure": {"cell": {"a": 6.504, "c": 8.077}, "sites": [["Zn", "1a", 0, 0, 0], ["Ga", "1b", 0, 0, 0.5], ["Ga", "2h", "1/3", "2/3", 0.2911], ["Ga", "3j", 0.4827, 0.5173, 0], ["Ga", "3k", 0.5234, 0.4766, 0.5], ["Ga", "6n", 0.8377, 0.1623, 0.2368]], "relaxed_in": "r²SCAN", "starting_structure": "a calculated one from the Alexandria database"}, "ground_state": {"method": "r²SCAN", "program": "our DFT code", "energy_above_hull_meV_per_atom": 164, "magnetic_order": "none"}, "notes_on_the_results": {"notes": ["Within 1.5 eV of the Fermi level the density of states, per eV and atom and averaged over about 0.1 eV, is highest (0.44) at +1.40 eV. Within 1.5 eV of the Fermi level it is lowest (0.31) at −0.85 eV."]}, "run_times": {"this_property": ["Our DFT code, r²SCAN single point with density of states (16 atoms, 245 k-points, 1,152-point k-mesh for the density of states): 51 s on 16 vCPUs (Intel Xeon)."]}}